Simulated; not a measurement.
{"formula": "AgCl3", "space_group": "R-3m", "property": "orbital make-up of the electronic states", "method": {"name": "r²SCAN+rVV10, with Löwdin's projections of the states", "program": "our DFT code", "known_error": "In our tests on 61 crystals, our DFT code and VASP agreed within 0.05 eV on a centre and 1 point on a share nine times in ten, but another choice of orbitals often changes a share by 10 to 60% of itself, and typically moves a centre by 0.1 eV, or by 0.3 for an early metal's d and 0.7 for a metal's p."}, "notes": ["Our DFT code projects the states on free atoms' orbitals, made orthogonal by Löwdin's method, and our own script averages over energy, so counts and shares are approximate.", "A shell's centre is the mean energy of the middle 80% of its filled states, over all its element's atoms, and its marks are the means around their 10% and 90% points. Its count includes its share of the bonds, so a formally empty shell has one too.", "Energies are from the valence-band top, and states are counted down to −12 eV, or −17 for Cl 3p. A shell may have gaps between its marks, so its centre is a mean and needn't be a level. Weight in a distant band can pull a mark far out, and the centre too.", "The shares of the highest filled and the lowest empty state are means over any states that are degenerate with them. Those within 0.3 eV can differ, since a flatter band nearby can outweigh that state.", "The rest of the states lies in shells that aren't named, such as most elements' outer s, or in no orbital, as between the atoms. Most metals' empty p shells aren't projected on, so their neighbours' counts and shares take in part of that weight.", "The remaining notes are on the crystal's structure and ground state.", "DFT overbinds the Cl₃⁻ ion. In our test of the free ion, Cl⁻ and Cl₂ bind by 1.07 eV in CCSD(T), but by 1.50 in r²SCAN and 1.29 in HSE06. So a crystal that holds it can seem more stable than it is, by about that difference for each ion. In our tests on three salts of Br₃⁻ and I₃⁻, which are measured from the solid halogens, r²SCAN and HSE06 differed by under 0.1 eV, against 0.6 to 0.7 for those of F₃⁻."], "caution": "The crystal's structure or ground state is in some doubt; see the notes after the results.", "structure": {"cell": {"a": 3.948, "c": 22.514}, "sites": [["Ag", "3a", 0, 0, 0], ["Cl", "3b", 0, 0, 0.5], ["Cl", "6c", 0, 0, 0.3975]], "relaxed_in": "r²SCAN+rVV10", "starting_structure": "a calculated one from the Open Quantum Materials Database"}, "values": {"filled_shells": {"Ag 4d": {"electrons_per_atom": 9.9, "centre_eV": -2.28, "lower_mark_eV": -4.0, "upper_mark_eV": -0.8}, "Cl 3p": {"electrons_per_atom": 5.2, "centre_eV": -3.09, "lower_mark_eV": -5.8, "upper_mark_eV": -0.8}}, "shares_within_0.3_eV_of_the_valence_band_top_percent": {"Cl 3p": 66, "Ag 4d": 34, "the rest": 1}, "shares_within_0.3_eV_of_the_conduction_band_bottom_percent": {"Cl 3p": 68, "Ag 4d": 4, "the rest": 28}, "shares_of_the_highest_filled_state_percent": {"Cl 3p": 68, "Ag 4d": 32}, "shares_of_the_lowest_empty_state_percent": {"Cl 3p": 60, "Ag 4d": 5, "the rest": 35}}, "ground_state": {"method": "r²SCAN+rVV10", "program": "our DFT code", "energy_above_hull_meV_per_atom": 105, "magnetic_order": "none"}, "notes_on_the_results": {"notes": ["The remaining notes are on the crystal's structure and ground state.", "Another structure of this formula, one built by analogy with a form of AuCl₃, in space group P2_1/c, lies 25 meV per atom below the crystal.", "At its size, the gap in r²SCAN+rVV10 is typically 20 to 40% too narrow, by our tests, and can be under half the real one."]}, "run_times": {"this_property": ["Our DFT code, r²SCAN+rVV10 single point with density of states (4 atoms, 9×9×9 k-mesh, 16×16×16 k-mesh for the density of states): 16 s on 16 vCPUs (Intel Xeon)."]}}